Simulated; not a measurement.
{"formula": "Ba2Au7Sn", "space_group": "P-4m2", "property": "optical response and colour of a metal", "method": {"name": "r²SCAN", "program": "dft", "known_error": "In our tests on 21 metals, its reflectance near 633 nm missed the measured one by 4 percentage points in the median, but by 19 to 28 in copper, TiN and AuAl₂, and in an earlier test by 38 in VN."}, "notes": ["The spectrum is that of independent particles, without local fields or spin–orbit coupling. The free electrons' damping isn't calculated, but taken as 0.1 eV. The transitions between bands are smeared by 0.1 eV, and their lifetimes, which would smooth peaks and dips, are left out.", "A reflectance is a flat surface's at normal incidence, and the colour is that of its mirror reflection in daylight. They and ε are means over polarisations. The film is free-standing and has that mean ε, and the sunlight is AM1.5G. The sphere is far smaller than the wavelength, and a value for a range is a mean over photon energy.", "r²SCAN puts the filled d bands of Au too high, so any transitions from them begin too low, in a true metal by some tenths of an eV.", "The lowest plasmon is taken as the first energy at which ε₁ rises through zero with an ε₂ under 2, or under 5 if that zero is sharp."], "structure": {"cell": {"a": 4.549, "c": 11.967}, "sites": [["Ba", "2g", 0, 0.5, 0.2371], ["Au", "1a", 0, 0, 0], ["Au", "1b", 0.5, 0.5, 0], ["Au", "1c", 0.5, 0.5, 0.5], ["Au", "2g", 0, 0.5, 0.6379], ["Au", "2g", 0, 0.5, 0.863], ["Sn", "1d", 0, 0, 0.5]], "relaxed_in": "r²SCAN", "starting_structure": "a calculated one from the Alexandria database"}, "values": {"unscreened_plasma_energy_of_free_electrons_eV": 3.95, "least_unscreened_plasma_energy_over_polarisations_eV": 3.2, "polarisation_of_plasmon_and_onset": "across c", "lowest_plasmon_eV": null, "interband_onset_eV": null, "reflectance_percent": {"450 nm": 45, "550 nm": 58, "633 nm": 59, "650 nm": 60}, "permittivity_at_633_nm": {"ε1": -7.3, "ε2": 13}, "interband_ε2": {"0.5 eV": 71, "0.75 eV": 45, "1 eV": 36, "1.25 eV": 24, "1.5 eV": 18, "2 eV": 13, "3 eV": 7.6, "5 eV": 6.1}, "plasmonic_quality_−ε1/ε2_at_633_nm": 0.55, "colour_CIELAB": {"L*": 80, "a*": -2, "b*": 11, "C*": 11}, "sunlight_absorbed_by_an_opaque_piece_percent": 39, "daylight_through_a_10_nm_film_percent": 36, "width_of_hyperbolic_range_eV": 0.0, "absorption_of_a_small_sphere_in_water_um2_per_um3": {"400 to 700 nm": 27, "700 to 1350 nm": 5.8}, "mean_interband_ε2_from_800_to_2500_nm": 36}, "ground_state": {"method": "r²SCAN", "program": "dft", "energy_above_hull_meV_per_atom": 41, "magnetic_order": "none"}, "notes_on_the_results": {"notes": ["The free electrons' plasma energy is 3.95 eV (4.3 across c and 3.2 along c). The plasmon is given for light polarised across c, where the crystal conducts best. That polarisation's ε₁ first rises through zero at 4.76 eV, but with an ε₂ of 4.9 that is too damped to count as a plasmon. With such a loss a zero counts only if its width is under a fifth of its energy, and this one's width is more than that energy. That polarisation has no plasmon up to 21 eV.", "For light polarised across c, the ε₂ of the transitions between bands is already over 1 at 0.3 eV, the lowest energy that is looked at, so no onset is given.", "At 633 nm, by axis, ε is −4.1 + 11i across c and −14 + 17i along c. Depending on the polarisation, it reflects 53% across c and 70% along c, a contrast of 17 points.", "The absorption of a small sphere of it in water has no strong, clear peak between 0.5 and 5 eV, but rises to 68 μm² per μm³ by 5 eV. The sphere's plasmon needs ε₁ near −3.5 and a small ε₂.", "From 3.41 eV to 4.74 eV, ε₁ is negative for one polarisation and positive for another, and that is the widest of several such stretches. But to count as hyperbolic it has to be larger in size than ε₂ in both, and no such range is 0.05 eV wide. Within that stretch it comes nearest at 3.78 eV, where ε is −2.0 + 6.4i across c and 1.9 + 6.0i along c."]}, "run_times": {"this_property": ["r²SCAN single point with independent-particle optics (10 atoms, 256 k-points, 128-point k-mesh for the optics, 166 bands, k·p interpolation between the k-points): 2.3 min on 4 vCPUs (AMD EPYC)."]}}